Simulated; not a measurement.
{"formula": "CaAl", "space_group": "I4/mmm", "property": "plasma frequency and Fermi velocity", "method": {"name": "r²SCAN", "program": "The DFT code and BoltzTraP2 26.3.1", "known_error": "In our tests on 28 metals, its plasma frequencies missed the measured ones by 13% in the median and were mostly too high, most of all in the magnets Fe and FeSn, at 1.7 and 2.6 times the measured."}, "notes": ["BoltzTraP2 interpolated the bands from 102 irreducible k-points. The sums over the Fermi surface are at 300 K, without spin–orbit coupling. The plasma frequency is Drude's, unscreened. All electrons are taken to have one mean free path λ, which isn't calculated. Correlations that make electrons heavier are left out."], "structure": {"cell": {"a": 6.971, "c": 8.487}, "sites": [["Ca", "4d", 0, 0.5, 0.25], ["Ca", "4e", 0, 0, 0.1947], ["Al", "8h", 0.3028, 0.3028, 0]], "relaxed_in": "r²SCAN", "starting_structure": "a calculated one from the Alexandria database"}, "values": {"plasma_frequency_eV": 3.51, "rms_fermi_velocity_1e5_m_per_s": 4.81, "resistivity_times_mean_free_path_1e-16_ohm_m2": 20.1, "lowest_plasma_frequency_eV": 3.03, "highest_plasma_frequency_eV": 4.3, "resistivity_times_mean_free_path_along_best_axis_1e-16_ohm_m2": 13.7, "resistivity_times_mean_free_path_along_worst_axis_1e-16_ohm_m2": 26.3}, "ground_state": {"method": "r²SCAN", "program": "dft", "energy_above_hull_meV_per_atom": 21, "magnetic_order": "none"}, "notes_on_the_results": {"notes": ["The plasma frequency is 3.03 eV in the ab plane and 4.30 along c, with a root mean square of 3.51. On their own k-mesh, these sums have 0.52 states per eV and atom at the Fermi level.", "The resistivity times λ is 26.3 × 10⁻¹⁶ Ω m² in the ab plane and 13.7 along c, with a harmonic mean of 20.1.", "The remaining notes are on the crystal's structure and ground state.", "Another structure of this formula, one built by analogy with a form of EuAl, in space group Pmmn, lies 21 meV per atom below the crystal."]}, "run_times": {"this_property": ["r²SCAN single point with band energies, 2 runs (8 atoms, 6×6×6 k-mesh): 13 s (bands at 40 k-points) and 20 s (bands at 102 k-points) on 4 vCPUs (Intel Xeon).", "r²SCAN single point with band energies (8 atoms, 6×6×6 k-mesh, bands at 320 k-points): 10 s on 16 vCPUs (Intel Xeon).", "BoltzTraP2, band interpolation and Boltzmann transport, 2 runs (8 atoms, 4 bands): 3 s (40 irreducible k-points) and 3 s (102 irreducible k-points) on 4 vCPUs (Intel Xeon).", "Together these used 5.3 vCPU-minutes."]}}